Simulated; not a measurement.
{"formula": "LiAsO3", "space_group": "R-3", "property": "phonon spectrum", "method": {"name": "harmonic phonons by finite displacements in r²SCAN", "program": "The DFT code for the forces and phonopy 4.13 for the interpolation, with our own scripts for the force constants and sums", "known_error": "In our tests of r²SCAN on insulators without moments, the highest optical frequency at Γ, without any longitudinal shift, was typically 1.3% from the measured one (91 crystals) and the entropy at 298 K 1.2% (62), with nine in ten within about 6 and 4%, but one soft polar mode was 30% too low."}, "notes": ["The force constants are from frozen waves at 8 distinct wavevectors, on a superlattice that is at least 14 Å across.", "The LO–TO splitting is from Born charges and ε∞ found by perturbation theory with r²SCAN.", "The optical frequencies at Γ are without the shift of the longitudinal modes.", "The sums over the modes are given whether or not the crystal survives to each temperature, and leave out anharmonicity and thermal expansion.", "An instability between the calculated wavevectors could be missed, as could a weak one to a uniform strain.", "The Debye temperature is that of a Debye spectrum with the same mean frequency, and can lie far from the usual one, which rests on the sound waves.", "The dispersion's lines are in the reciprocal axes of the conventional cell, and run from Γ up to the wave that doubles the primitive cell. A point with * is interpolated, which is least sure for the lowest branches, and can make a real mode imaginary. At ζ = 0 the longitudinal modes have their shift for that direction.", "Wavevectors q are in the reciprocal axes of the conventional cell.", "The remaining notes are on the crystal's structure and ground state.", "The gap in r²SCAN is typically 20 to 30% too narrow, by our tests."], "caution": "The crystal's structure or ground state is in some doubt; see the notes after the results.", "structure": {"cell": {"a": 4.814, "c": 14.187}, "sites": [["Li", "6c", 0, 0, 0.134], ["As", "6c", 0, 0, 0.3387], ["O", "18f", 0.0079, 0.3762, 0.9274]], "relaxed_in": "r²SCAN", "starting_structure": "a measured one from the Crystallography Open Database"}, "values": {"has_imaginary_modes": false, "highest_frequency_cm-1": 781, "optical_frequencies_at_gamma_cm-1": [205, 282, 287, 287, 318, 318, 321, 362, 362, 376, 376, 386, 413, 427, 427, 518, 518, 542, 542, 606, 606, 639, 659, 702, 724, 742, 742], "highest_longitudinal_frequency_at_gamma_cm-1": 779, "frequencies_at_zone_boundary_cm-1": {"q = (0, 0, 3/2)": [48, 48, 126, 206, 264, 264, 295, 331, 331, 358, 366, 366, 395, 395, 410, 418, 418, 459, 522, 522, 527, 527, 617, 617, 634, 696, 725, 740, 740, 780], "q = (1/2, 0, 1/2)": [116, 131, 154, 244, 262, 264, 282, 289, 304, 326, 335, 356, 382, 383, 404, 405, 436, 489, 506, 522, 587, 609, 618, 635, 635, 699, 729, 734, 739, 746], "q = (0, 1/2, 1)": [117, 148, 165, 255, 269, 276, 290, 293, 293, 308, 327, 334, 354, 377, 412, 422, 464, 468, 503, 512, 582, 610, 627, 634, 683, 692, 709, 729, 730, 750]}, "dispersion_cm-1": {"(ζ, 0, 0)": {"ζ = 0": [0, 0, 0, 205, 282, 287, 287, 318, 321, 321, 362, 362, 376, 386, 413, 427, 427, 456, 518, 518, 542, 604, 606, 639, 659, 702, 724, 742, 742, 772], "ζ = 3/4": [90, 109, 160, 192, 266, 279, 287, 309, 319, 325, 347, 362, 365, 390, 403, 422, 426, 473, 517, 526, 557, 589, 622, 632, 651, 697, 727, 730, 736, 761], "ζ = 3/2": [117, 148, 165, 255, 269, 276, 290, 293, 293, 308, 327, 334, 354, 377, 412, 422, 464, 468, 503, 512, 582, 610, 627, 634, 683, 692, 709, 729, 730, 750]}, "(ζ, ζ, 0)": {"ζ = 0": [0, 0, 0, 205, 282, 287, 287, 318, 321, 321, 362, 362, 376, 386, 413, 427, 427, 456, 518, 518, 542, 604, 606, 639, 659, 702, 724, 742, 742, 772], "ζ = 1/3*": [141, 155, 167, 230, 235, 269, 285, 289, 293, 302, 342, 376, 381, 391, 405, 411, 442, 475, 480, 538, 591, 600, 610, 641, 665, 699, 714, 730, 735, 748], "ζ = 1/2": [117, 148, 165, 255, 269, 276, 290, 293, 293, 308, 327, 334, 354, 377, 412, 422, 464, 468, 503, 512, 582, 610, 627, 634, 683, 692, 709, 729, 730, 750]}, "(0, 0, ζ)": {"ζ = 0": [0, 0, 0, 205, 287, 287, 318, 318, 321, 351, 362, 362, 376, 376, 413, 427, 427, 467, 518, 518, 542, 542, 606, 606, 639, 693, 724, 742, 742, 779], "ζ = 3/4*": [33, 33, 88, 205, 272, 272, 312, 325, 325, 353, 365, 365, 384, 384, 412, 425, 425, 461, 517, 517, 538, 538, 611, 611, 635, 695, 724, 741, 741, 781], "ζ = 3/2": [48, 48, 126, 206, 264, 264, 295, 331, 331, 358, 366, 366, 395, 395, 410, 418, 418, 459, 522, 522, 527, 527, 617, 617, 634, 696, 725, 740, 740, 780]}}, "density_of_states": {"bin_width_cm-1": 40, "percent_of_modes": [0, 1, 3, 4, 3, 2, 7, 12, 7, 8, 8, 4, 4, 4, 4, 8, 4, 5, 11, 1]}, "mean_frequency_cm-1": 443, "mean_frequency_by_element_cm-1": {"Li": 346, "As": 321, "O": 516}, "debye_temperature_of_the_mean_frequency_K": 850, "widest_gap_cm-1": 0, "zero_point_energy_meV_per_atom": 82.4, "vibrational_free_energy_meV_per_atom": {"50 K": 82, "100 K": 82, "200 K": 77, "298 K": 66, "600 K": -1, "1000 K": -142}, "vibrational_entropy_J_per_K_mol_atoms": {"50 K": 0.5, "100 K": 2.2, "200 K": 7.8, "298 K": 13.7, "600 K": 27.8, "1000 K": 39.7}, "isochoric_heat_capacity_J_per_K_mol_atoms": {"50 K": 1.1, "100 K": 4.5, "200 K": 12.2, "298 K": 17.1, "600 K": 22.4, "1000 K": 24.0}, "isochoric_specific_heat_at_298_K_J_per_g_K": 0.657, "mean_on_site_force_constant_N_per_m": {"Li": 52, "As": 612, "O": 282}, "rms_displacement_along_one_axis_at_298_K_Å": {"Li": 0.116, "As": 0.062, "O": 0.074}, "rms_displacement_along_one_axis_at_0_K_Å": {"Li": 0.087, "As": 0.033, "O": 0.051}, "rms_displacement_by_axis_at_298_K_Å": {"Li": {"c": 0.123, "perpendicular to c": 0.112}, "As": {"c": 0.073, "perpendicular to c": 0.055}, "O": {"c": 0.081, "perpendicular to c": 0.07}}}, "ground_state": {"method": "r²SCAN", "program": "dft", "energy_above_hull_meV_per_atom": 0, "magnetic_order": "none"}, "notes_on_the_results": {"notes": ["The zone's boundary is listed only where a wave doubles the cell. The softest mode there has 61% of its kinetic energy on As and 36% on O, and moves the atoms mostly perpendicular to c.", "The spectrum has no gap wider than 6 cm⁻¹.", "The remaining notes are on the crystal's structure and ground state.", "Learned potentials relaxed some other structures of this formula and put them higher, and DFT didn't calculate them, so one may still be lower."]}, "run_times": {"this_property": ["r²SCAN single point, 48 runs: from 8 s (10 atoms, 128 k-points) to 31 s (20 atoms, 64 k-points) on 4 vCPUs (AMD EPYC), summing to 16 min.", "r²SCAN single point, 60 runs (40 atoms, 32 k-points): 11 to 23 s each on 16 vCPUs, summing to 15 min.", "r²SCAN DFPT permittivity and Born charges with their ground state (10 atoms, 100 k-points, further k-points of its own for the field's response): 8 s on 16 vCPUs (AMD EPYC).", "phonopy, phonon spectrum and thermal properties from given force constants (10 atoms): 6 s on 4 vCPUs (AMD EPYC).", "phonopy, phonon density of states from given force constants (10 atoms): 3 s on 4 vCPUs (AMD EPYC).", "phonopy, phonon dispersion from given force constants (10 atoms): 1 s on 4 vCPUs (AMD EPYC).", "Together these used 5.0 vCPU-hours."]}}